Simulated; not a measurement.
{"formula": "CsAgSnBr4", "space_group": "P2_1/m", "property": "Mössbauer parameters", "of": {"nucleus": "119Sn"}, "method": {"name": "r²SCAN+rVV10", "program": "dft", "known_error": "In our tests its isomer shifts missed 27 measured ones by 0.12 mm/s on average, and its splittings were typically a quarter off, and too large for tin(II)."}, "notes": ["The parameters are for atoms at rest. Velocities are for the γ ray of 23.87 keV. The splitting has the sign of eQVzz, for the excited level's tabulated quadrupole moment Q of −132 mb (Stone, IAEA, INDC(NDS)-0833, 2021).", "The isomer shift is against CaSnO₃ or SnO₂, from the density at the nucleus by a straight line that is fitted to the measured shifts of 27 sites. How well it ranks similar crystals hasn't been tested.", "Spin–orbit coupling is left out, which can move the gradients at and beside Sn. In our tests it moved some heavy elements' by next to nothing, and Bi's in Bi₂Se₃ by over half.", "The remaining notes are on the crystal's structure and ground state.", "r²SCAN+rVV10 puts Cu's and Ag's filled d levels too high, so such a compound's gap is typically 1 to 2 eV too narrow, and can close."], "structure": {"cell": {"a": 6.209, "b": 7.537, "c": 10.22, "beta": 98.43}, "sites": [["Cs", "2e", 0.2285, 0.25, 0.4237], ["Ag", "2e", 0.0216, 0.25, 0.8131], ["Sn", "2e", 0.6633, 0.25, 0.0404], ["Br", "2e", 0.122, 0.25, 0.0713], ["Br", "2e", 0.7688, 0.25, 0.5945], ["Br", "4f", 0.3428, 0.5064, 0.769]], "relaxed_in": "r²SCAN+rVV10", "starting_structure": "a calculated one from the Alexandria database"}, "values": {"sites": {"Sn": {"isomer_shift_mm_per_s": 3.66, "quadrupole_splitting_mm_per_s": 1.2, "Vzz_1e21_V_per_m2": -13.8, "asymmetry": 0.53, "Vzz_axis": "at 45° to its shortest bond (to Br)"}}}, "ground_state": {"method": "r²SCAN+rVV10", "program": "dft", "energy_above_hull_meV_per_atom": 59, "magnetic_order": "none"}, "notes_on_the_results": {"notes": ["By Löwdin's projections, Sn's valence shell holds 1.89 s and 1.57 p electrons, of which the p orbital along the axis of Vzz holds 0.63 electrons, and the two across it 0.47 each on average. These counts move charge from anions to cations, so they compare only between sites with like neighbours, and to about 0.03 electron. In our tests an imbalance of under 0.2 electron followed the gradient poorly. In a few test crystals an s electron was worth about +3.6 mm/s of shift, and a p electron −0.4."]}, "run_times": {"this_property": ["r²SCAN+rVV10 single point with electric field gradients (14 atoms, 90 k-points): 15 s on 16 vCPUs (Intel Xeon).", "r²SCAN+rVV10 single point (14 atoms, 90 k-points): 26 s on 16 vCPUs (Intel Xeon).", "Together these used 11 vCPU-minutes."]}}